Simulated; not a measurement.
{"formula": "ZnN6O14", "space_group": "Fdd2", "property": "refractive index and optical absorption", "method": {"name": "r²SCAN+rVV10 by independent particles, moved to HSE06's gap, without excitons, local fields, phonons or spin–orbit coupling", "program": "dft", "known_error": "In our tests on three crystals of molecules or rare-gas atoms the refractive index was 6 to 9% too high, partly because their relaxed cells are denser than the measured ones."}, "notes": ["Local fields, which are strong in a molecule or a molecular ion, would lower the index most along its bonds, and can halve the birefringence.", "The onsets rest on HSE06's gap, which is too narrow in such crystals, and leave out excitons, which lower a real edge and so take back much of that error, or reverse it. In our two tests, that gap lay 0.3 and 0.4 eV above the measured edge of absorption.", "Coordinates of k are in the reciprocal axes of the conventional cell.", "The remaining notes are on the crystal's structure and ground state.", "The gap of an oxide of Zn, Cd, In or tetravalent Sn in r²SCAN+rVV10 is often half the real one."], "values": {"refractive_index_at_long_wavelengths": 1.79, "electronic_permittivity": 3.2, "refractive_index_at_589_nm": 1.87, "refractive_index_at_589_nm_by_polarisation": {"along a": 1.99, "along b": 1.8, "along c": 1.82}, "birefringence_at_long_wavelengths": 0.143, "birefringence_at_589_nm": 0.193, "abbe_number": 11, "onset_of_direct_absorption_at_1_per_μm_eV": 3.1, "onset_above_band_gap_eV": 0.01, "onset_of_direct_absorption_at_10_per_μm_eV": 3.13, "direct_absorption_at_589_nm_per_μm": 0, "efficiency_of_an_ideal_solar_cell_0.5_μm_thick_by_direct_absorption_percent": 3.2}, "structure": {"cell": {"a": 14.926, "b": 23.758, "c": 5.74}, "sites": [["Zn", "8a", 0, 0, -0.0018], ["N", "16b", 0.0087, 0.1747, 0.6437], ["N", "16b", 0.0991, 0.4347, 0.1624], ["N", "16b", 0.1036, 0.0594, 0.2478], ["O", "16b", 0.0203, 0.0645, 0.2765], ["O", "16b", 0.0254, 0.1797, 0.4605], ["O", "16b", 0.03, 0.4345, 0.2894], ["O", "16b", 0.0912, 0.3376, 0.5996], ["O", "16b", 0.1113, 0.2291, 0.8647], ["O", "16b", 0.1243, 0.1384, 0.8348], ["O", "16b", 0.1225, 0.2717, 0.3465]], "relaxed_in": "r²SCAN+rVV10", "starting_structure": "a calculated one from the Open Quantum Materials Database"}, "ground_state": {"method": "r²SCAN+rVV10", "program": "dft", "energy_above_hull_meV_per_atom": 50, "magnetic_order": "none"}, "notes_on_the_results": {"notes": ["Every transition is moved up by 1.38 eV, which makes the least direct gap 3.10 eV, as in HSE06. That is also its band gap.", "The transition across r²SCAN+rVV10's least direct gap, at a point near k = (0, 0, 0.6), is forbidden or nearly so: its Kane energy 2|p|²/m is under 0.01 eV. No transition at that point up to 3.0 eV higher has a mean Kane energy of 1 eV. But absorption is strong just above that gap, so the transition across the least direct gap doesn't describe the edge.", "Up to 10 eV, the mean ε₂, smoothed by 0.1 eV, has peaks of 1.1 at 3.4 eV, 3.3 at 4.0 eV, 2.7 at 5.4 eV and 9.6 at 7.2 eV.", "Sunlight (AM1.5G) offers 1.4 mA/cm² above the band gap of 3.10 eV, of which a film 500 nm thick on a mirror, with no reflection at its front, absorbs 1.2. With only the radiative loss of a perfect absorber with that gap, a film's efficiency would be 3.2%."]}, "run_times": {"this_property": ["HSE06 single point with band energies (42 atoms, 24 k-points, bands at 4 k-points): 49 s on 32 vCPUs (AMD EPYC).", "r²SCAN+rVV10 single point with independent-particle optics (42 atoms, 40 k-points, 241 bands, k·p interpolation between the k-points): 61 s on 16 vCPUs (Intel Xeon).", "r²SCAN+rVV10 single point with independent-particle optics (42 atoms, 40 k-points, 1 k-point for the optics, 58 empty bands): 41 s on 16 vCPUs (Intel Xeon).", "Together these used 53 vCPU-minutes."]}}